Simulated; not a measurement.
{"formula": "BaAt2O7H2", "space_group": "C2/c", "property": "relaxed structure and formation energy", "method": {"name": "r²SCAN", "program": "our DFT code", "known_error": "On oxides and halides in our tests, it missed measured formation enthalpies by 0.07 eV per atom and volumes by 1% on average."}, "notes": ["A learned potential took the relaxation's first steps, and DFT finished it. No distortion of lower symmetry was looked for, except any that an order of spins or orbitals brings, so the crystal may be unstable against one.", "The values with spin–orbit coupling rest on a further run, with no atom moved. All the others leave it out. In our tests on six compounds, our DFT code and VASP differed by 0.01 eV per atom on average in the coupling's effect on the formation energy.", "The hull is built from a list of measured and predicted phases of these elements, in the same method. Most of those were relaxed by a learned potential and then loosely by DFT, which in a few left the potential's cell as it was.", "A label such as O1 counts that element's sites, in the structure's order.", "Nearly all the compounds of At from which the hull is built are copies of like elements' compounds, so a missing competing phase is likelier than usual.", "Spin–orbit coupling, left out unless a result names it, is strong in At. In our r²SCAN tests it raised four astatides' formation energies by 0.2 eV per At atom, lowered KAtF₄'s by as much, and narrowed the astatides' gaps by up to 0.9 eV.", "Astatine has no stable isotope, so this crystal is radioactive.", "The gap in r²SCAN is typically 20 to 30% too narrow, by our tests.", "With spin–orbit coupling a gap in r²SCAN is usually too narrow, so it needn't be nearer the real one than the gap without."], "caution": "Some of these results are doubtful; see the notes after them.", "structure": {"cell": {"a": 13.432, "b": 7.755, "c": 9.125, "beta": 132.01}, "sites": [["Ba", "4e", 0, 0.1358, 0.25], ["At", "8f", 0.1811, 0.4539, 0.6919], ["O", "4e", 0, 0.793, 0.25], ["O", "8f", 0.0681, 0.3399, 0.0759], ["O", "8f", 0.1529, 0.0788, 0.6419], ["O", "8f", 0.1829, 0.4193, 0.485], ["H", "8f", 0.0316, 0.2767, 0.8634]], "relaxed_in": "r²SCAN", "before_relaxation": {"source": "a guess, made by putting other elements into another crystal's structure, with its cell estimated from like compounds, by learned potentials and a fit to DFT's volumes", "space_group": "C2/c", "cell": {"a": 13.123, "b": 7.926, "c": 8.955, "beta": 131.58}, "sites": [["Ba", "4e", 0, 0.1327, 0.25], ["At", "8f", 0.1819, 0.4498, 0.6943], ["O", "4e", 0, 0.7939, 0.25], ["O", "8f", 0.068, 0.3431, 0.0774], ["O", "8f", 0.1447, 0.0688, 0.6382], ["O", "8f", 0.1858, 0.4101, 0.4826], ["H", "8f", 0.0331, 0.2754, 0.8646]]}}, "values": {"formation_energy_eV_per_atom": -1.066, "energy_above_hull_meV_per_atom": 21, "band_gap_eV": 3.74, "gap_is_direct": false, "least_direct_gap_eV": 3.81, "density_g_per_cm3": 6.31, "volume_Å3_per_atom": 14.72, "magnetic_order": "none", "formation_energy_with_spin_orbit_eV_per_atom": -0.983, "band_gap_with_spin_orbit_eV": 3.21, "least_direct_gap_with_spin_orbit_eV": 3.25, "dimensions_of_bonding": 3, "is_polar": false, "nearest_neighbours_Å": {"O–H": 0.98, "At–O": 1.92, "Ba–O": 2.66}, "neighbours": {"Ba": "11 O at 2.66 to 3.27 Å", "At": "3 O (2 at 1.92 and 1 at 1.96 Å)", "O1": "2 H at 0.98 Å (113° apart) and 1 Ba at 2.66 Å", "O2": "1 H at 1.72 Å (bonded to another atom), 1 At at 1.96 Å and 1 Ba at 2.79 Å", "O3": "1 At at 1.92 Å and 2 Ba at 2.72 and 3.27 Å", "O4": "1 At at 1.92 Å and 2 Ba at 2.90 and 3.22 Å", "H": "1 O at 0.98 Å, facing 1 O at 1.72 Å (O–H···O 161°)"}, "lowest_mixture_of_other_formulas": [{"formula": "BaAt2O6", "space_group": "C2/c", "share_of_atoms": 0.75, "formation_energy_eV_per_atom": -1.101, "structure_is_by_analogy": true}, {"formula": "H2O", "space_group": "Cmc2_1", "share_of_atoms": 0.25, "formation_energy_eV_per_atom": -1.045, "structure_is_from": "the Materials Project"}], "energy_above_that_mixture_meV_per_atom": 21}, "notes_on_the_results": {"notes": ["Through its 11 O, Ba shares edges with 4 Ba and 2 At, and corners with 6 At. Through its 3 O, At shares an edge with 1 Ba, and corners with 3 Ba.", "The formation energy is relative to bcc Ba, solid At₂ (a calculated form, as the solid has never been made), O₂ molecules and H₂ molecules.", "Another structure of this formula, one built by analogy with a form of BaH₂I₂O₇, in space group P-1, lies 3 meV per atom below the crystal, which counts as a tie, and has nearly the same volume.", "The relaxed crystal is itself among the listed phases, one built by analogy with a form of BaH₂I₂O₇.", "No moments survive from a start with parallel spins.", "The band gap is indirect, from Γ to the zone-boundary point k = (0.5, 0.5, 0). The least direct gap lies at Γ. Here k is in the reciprocal axes of the conventional cell."]}, "run_times": {"relaxation_and_ground_state": ["The learned potential PET-MAD, first guess at the structure, which DFT may not use (24 atoms): 16 s on 4 vCPUs (AMD EPYC).", "Our DFT code, r²SCAN single point, 2 runs (24 atoms): 17 s (24 k-points) and 90 s (3×3×3 k-mesh, spin-polarised) on 4 vCPUs (Intel Xeon).", "Our DFT code, r²SCAN single point (24 atoms, 5×5×5 k-mesh): 24 s on 16 vCPUs (Intel Xeon).", "Our DFT code, r²SCAN relaxation (24 atoms, 3×3×3 k-mesh, 20 steps): 77 s on 16 vCPUs (Intel Xeon).", "Our DFT code, r²SCAN single point with band energies, 2 runs (24 atoms, 3×3×3 k-mesh): 15 s (bands at 27 k-points) and 23 s (bands at 74 k-points) on 16 vCPUs (Intel Xeon).", "Our DFT code, r²SCAN single point with band energies (24 atoms, 3×3×3 k-mesh, bands at 15 k-points): 30 s on 4 vCPUs (Intel Xeon).", "Our DFT code, r²SCAN+SOC single point with band energies, 2 runs (24 atoms, 24 k-points): 61 s (bands at 10 k-points) and 18 min (with a search for the band edges over many further k-points) on 16 vCPUs (Intel Xeon).", "Together these used 6.0 vCPU-hours."]}}